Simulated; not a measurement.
{"formula": "AgRuF7", "space_group": "P2_1/c", "property": "orbital make-up of the electronic states", "method": {"name": "r²SCAN+rVV10, with Löwdin's projections of the states", "program": "our DFT code", "known_error": "In our tests on 61 crystals, our DFT code and VASP agreed within 0.05 eV on a centre and 1 point on a share nine times in ten, but another choice of orbitals often changes a share by 10 to 60% of itself, and typically moves a centre by 0.1 eV, or by 0.3 for an early metal's d and 0.7 for a metal's p."}, "notes": ["Our DFT code projects the states on free atoms' orbitals, made orthogonal by Löwdin's method, and our own script averages over energy, so counts and shares are approximate.", "A shell's centre is the mean energy of the middle 80% of its filled states, over all its element's atoms, and its marks are the means around their 10% and 90% points. Its count includes its share of the bonds, so a formally empty shell has one too.", "What a shell has below the lowest energy that is counted, as in the 2s bands of N, O and F, is left out, so its count can be short.", "Energies are from the valence-band top, and states are counted down to −12 eV. A shell may have gaps between its marks, so its centre is a mean and needn't be a level. Weight in a distant band can pull a mark far out, and the centre too.", "The shares of the highest filled and the lowest empty state are means over any states that are degenerate with them. Those within 0.3 eV can differ, since a flatter band nearby can outweigh that state.", "The rest of the states lies in shells that aren't named, such as most elements' outer s, or in no orbital, as between the atoms. Most metals' empty p shells aren't projected on, so their neighbours' counts and shares take in part of that weight.", "The remaining notes are on the crystal's structure and ground state.", "A non-collinear magnetic order, of which none was calculated, may be lower.", "Without a U, the gap in r²SCAN+rVV10 of a compound with moments on an open d shell can be several times too narrow.", "r²SCAN+rVV10 can choose the wrong magnetic order, or give one to a crystal that really has none."], "caution": "The crystal's structure or ground state is in some doubt; see the notes after the results.", "values": {"filled_shells": {"Ag 4d": {"electrons_per_atom": 9.3, "centre_eV": -2.19, "lower_mark_eV": -4.9, "upper_mark_eV": -0.7}, "Ru 4d": {"electrons_per_atom": 5.2, "centre_eV": -4.59, "lower_mark_eV": -6.8, "upper_mark_eV": -0.5}, "F 2p": {"electrons_per_atom": 5.5, "centre_eV": -3.47, "lower_mark_eV": -5.9, "upper_mark_eV": -1.4}}, "shares_within_0.3_eV_of_the_valence_band_top_percent": {"Ag 4d": 48, "F 2p": 41, "Ru 4d": 7, "the rest": 4}, "shares_within_0.3_eV_of_the_conduction_band_bottom_percent": {"Ag 4d": 56, "F 2p": 36, "Ru 4d": 4, "the rest": 4}, "shares_of_the_highest_filled_state_percent": {"Ag 4d": 52, "F 2p": 42, "Ru 4d": 2, "the rest": 4}, "shares_of_the_lowest_empty_state_percent": {"Ag 4d": 59, "F 2p": 33, "Ru 4d": 3, "the rest": 5}}, "structure": {"cell": {"a": 8.362, "b": 5.349, "c": 11.865, "beta": 112.99}, "sites": [["Ag", "4e", 0.1552, 0.1882, 0.2215], ["Ru", "4e", 0.2868, 0.6943, 0.0563], ["F", "4e", 0.0251, 0.6212, 0.7349], ["F", "4e", 0.0486, 0.7438, 0.4973], ["F", "4e", 0.2741, 0.5267, 0.1957], ["F", "4e", 0.2443, 0.1023, 0.4713], ["F", "4e", 0.3238, -0.0036, 0.1491], ["F", "4e", 0.3053, 0.6311, 0.4294], ["F", "4e", 0.4761, 0.1359, 0.3781]], "relaxed_in": "r²SCAN+rVV10", "starting_structure": "a measured one from the Crystallography Open Database"}, "ground_state": {"method": "r²SCAN+rVV10", "program": "our DFT code", "energy_above_hull_meV_per_atom": 0, "magnetic_order": "antiferromagnetic"}, "notes_on_the_results": {"notes": ["The remaining notes are on the crystal's structure and ground state.", "Its volume ends 6% smaller than in the measured structure from which it began. The calculation leaves out thermal and zero-point expansion.", "The ground state leaves out spin–orbit coupling, which is strong on Ru, and can change or remove the moments, and with them the order and any gap."]}, "run_times": {"this_property": ["Our DFT code, r²SCAN+rVV10 single point with density of states (36 atoms, 72 k-points, 385-point k-mesh for the density of states, spin-polarised): 6.6 min on 16 vCPUs (AMD EPYC)."]}}